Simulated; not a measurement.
{"formula": "YMn6Ge6", "space_group": "Immm", "property": "relaxed structure and formation energy", "method": {"name": "r²SCAN", "program": "dft", "known_error": "On magnetic metals in our tests, it missed measured formation enthalpies by 0.08 eV per atom and volumes by 2% on average. Its competing phases and elements may have used any of our builds. Put on one zero, their energies agreed within 0.13 meV per atom in nine of ten, but about one magnetic run in fifty ended in another state."}, "notes": ["A learned potential took the relaxation's first steps, and DFT finished it. No distortion of lower symmetry was looked for, except any that an order of spins or orbitals brings, so the crystal may be unstable against one.", "The hull is built from a list of measured and predicted phases of these elements, in the same method. Most of those were relaxed by a learned potential and then loosely by DFT, which in a few left the potential's cell as it was.", "In our tests the cohesive energies of 22 transition metals missed by 0.4 eV per atom on average, and a compound carries its elements' errors in proportion.", "The states at the Fermi level are averaged over about 0.1 eV.", "A label such as Mn1 counts that element's sites, in the structure's order.", "The formation energy is relative to hcp Y (ferromagnetic in r²SCAN, unlike the real metal; the moments lower that metal by about 40 meV per Y atom), antiferromagnetic δ-Mn (lower in r²SCAN than its usual form) and diamond Ge.", "r²SCAN can give a metal moments that are too large, or that the real one lacks, and can choose the wrong order."], "caution": "Some of these results are doubtful; see the notes after them.", "values": {"formation_energy_eV_per_atom": -0.273, "energy_above_hull_meV_per_atom": 49, "cohesive_energy_eV_per_atom": 3.87, "band_gap_eV": 0.0, "states_at_fermi_level_per_eV_per_atom": 0.38, "unenhanced_sommerfeld_coefficient_mJ_per_K2_per_mol_of_atoms": 0.89, "density_g_per_cm3": 7.47, "volume_Å3_per_atom": 14.61, "magnetic_order": "antiferromagnetic", "kind_of_order_is_decided_in_this_method": false, "net_moment_μB_per_formula_unit": 0.0, "dimensions_of_bonding": 3, "is_polar": false, "nearest_neighbours_Å": {"Ge–Ge": 2.5, "Mn–Ge": 2.5, "Y–Ge": 2.82}, "neighbours": {"Y": "8 Ge (2 at 2.82, 4 at 2.99 and 2 at 3.00 Å) and 12 Mn (8 at 3.30 and 4 at 3.32 Å)", "Mn1": "6 Ge (2 at 2.50, 2 at 2.54 and 2 at 2.71 Å), 4 Mn at 2.59 Å and 2 Y at 3.32 Å", "Mn2": "6 Ge (4 at 2.53 and 2 at 2.71 Å), 4 Mn (2 at 2.59 and 2 at 2.60 Å) and 2 Y at 3.30 Å", "Ge1": "1 Ge at 2.50 Å, 6 Mn at 2.71 Å and 1 Y at 2.82 Å", "Ge2": "6 Mn (2 at 2.50 and 4 at 2.53 Å), 3 Ge (1 at 2.97 and 2 at 3.02 Å) and 1 Y at 3.00 Å", "Ge3": "6 Mn (4 at 2.53 and 2 at 2.54 Å), 3 Ge (1 at 2.95 and 2 at 3.02 Å) and 2 Y at 2.99 Å"}, "lowest_mixture_of_other_formulas": [{"formula": "Mn5Ge3", "space_group": "P6_3/mcm", "share_of_atoms": 0.492, "formation_energy_eV_per_atom": -0.193, "structure_is_from": "the Materials Project"}, {"formula": "YMn2Ge2", "space_group": "I4/mmm", "share_of_atoms": 0.385, "formation_energy_eV_per_atom": -0.588, "structure_is_from": "the Materials Project"}, {"formula": "Ge", "share_of_atoms": 0.123}], "energy_above_that_mixture_meV_per_atom": 49}, "structure": {"cell": {"a": 5.201, "b": 8.142, "c": 8.97}, "sites": [["Y", "2a", 0, 0, 0], ["Mn", "4h", 0, 0.2465, 0.5], ["Mn", "8k", 0.25, 0.25, 0.25], ["Ge", "4g", 0, 0.3465, 0], ["Ge", "4i", 0, 0, 0.3346], ["Ge", "4j", 0.5, 0, 0.1644]], "relaxed_in": "r²SCAN", "before_relaxation": {"source": "a calculated one from the Alexandria database", "space_group": "Immm", "cell": {"a": 5.173, "b": 8.145, "c": 8.949}, "sites": [["Y", "2a", 0, 0, 0], ["Mn", "4h", 0, 0.2481, 0.5], ["Mn", "8k", 0.25, 0.25, 0.25], ["Ge", "4g", 0, 0.3451, 0], ["Ge", "4i", 0, 0, 0.3363], ["Ge", "4j", 0.5, 0, 0.1685]]}}, "notes_on_the_results": {"notes": ["Another structure of this formula, one from the Materials Project in space group P6/mmm, lies 13 meV per atom below the crystal. That structure has a formation energy of −0.285 eV per atom and 14.6 Å³ per atom, and is listed with 13 atoms in its primitive cell. On its own mesh of k-points, that structure's gap is zero in r²SCAN. The Materials Project or the COD lists a sample in that space group.", "The magnetic order is undecided, since the lowest states are too close to rank with confidence."]}, "run_times": {"relaxation_and_ground_state": ["The learned potential PET-OMat, first guess at the structure, which DFT may not use (13 atoms): 9 s on 4 vCPUs (AMD EPYC).", "r²SCAN single point, 7 runs (13 atoms): from 13 s (180 k-points, light settings) to 41 s (160 k-points, spin-polarised, light settings) on 4 vCPUs (Intel Xeon), summing to 3.1 min.", "r²SCAN single point, 18 runs (spin-polarised): from 9 s (26 atoms, 90 k-points, light settings) to 3.6 min (52 atoms, 144 k-points) on 16 vCPUs, summing to 11 min.", "r²SCAN relaxation, 8 runs (spin-polarised): from 38 s (26 atoms, 90 k-points, 2 steps) to 2.0 min (26 atoms, 108 k-points, 8 steps) on 16 vCPUs, summing to 8.4 min.", "r²SCAN single point with band energies (52 atoms, 144 k-points, bands at 90 k-points, spin-polarised): 8.1 min on 16 vCPUs (Intel Xeon).", "Together these used 7.7 vCPU-hours."]}}